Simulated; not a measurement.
{"subject": "Diffusion of Se along the Σ5 (210)[001] symmetric tilt boundary of Mo (bcc)", "series": ["Solutes and the host's own atoms diffusing along the Σ5 (210)[001] symmetric tilt boundary of Mo (bcc), in which the moving element changes", "Diffusion of Se along grain boundaries of Mo (bcc), in which the boundary changes", "Diffusion of Se along the Σ5 (210)[001] symmetric tilt boundary of metals, in which the host changes"], "method": "Plane-wave PAW r²SCAN, at a cutoff of 450 eV, with no spin–orbit coupling, zero-point energy, tunnelling or entropy. The periodic cell has 146 sites and one defect, 7.0 Å from its images. Its size is fixed, as are the atoms at its second boundary, 13.1 Å away. The perfect crystal's cell has 128 sites, and meshes that are about as dense. A learned potential proposed the defect's forms and the hops between them, some of several atoms at once, within about 4.5 Å of the boundary. An optimiser of ours then relaxed on r²SCAN's forces the forms that might be lowest, and the forms and saddles of the lowest routes, aiming at 0.03 eV/Å, on 4 k-points and with a Gaussian smearing of 0.25 eV. Those runs had no spin. It passed by those of the host's hops that the potential, corrected by the case's DFT results, put about 0.3 eV or more under their route's top. For some lesser hop it found only a path that stays under the route's top, and no saddle. Hops in which atoms pass from site to site in a ring round the cell were left out. Each relaxed hop was traced from end to end, in steps that move no atom by more than about 1 Å, so a short one may have no points but its ends and its top. No frequencies were calculated. Each energy is a single point on 24 k-points, with a search for lower electronic states, extrapolated from a smearing of 0.15 eV. There the program solves a few k-points and interpolates to the rest, and the search's trials take a coarser mesh. The other methods are such single points on r²SCAN's deciding structures, on 24 k-points, scaled to their own volume of Mo: PBEsol (300 eV, lengths × 0.9932) and RPBE (300 eV, lengths × 1.008). Lengths, charges and moments are r²SCAN's. A route is a chain of hops that carries Se on without end, at least partly along the named direction, and its migration barrier is its highest point over that defect's lowest form. A guest and its vacancy or extra atom travel together, within about half the cell's width, so routes on which they part are left out. Each activation energy counts from the lowest state in its own cell, so where the boundary binds the mover it can have a higher one than the crystal and still carry more. An activation energy adds the cost of forming that defect from the lowest state of Se in the same cell, with the host's atoms taken from or given to the perfect crystal.", "known_errors": "In random cases without a gap, a second search, twice as hard and on another potential, changed the easiest direction's value by 0.03 eV on average (2% of the mean value), and by over 0.1 eV in 4 of 32, and the other direction's by 0.02 eV on average (1% of the mean value), and by over 0.1 eV in 3 of 32. In tests, mostly of metals' grain boundaries, a new search in a cell of about twice the area changed the easiest direction's value by 0.15 eV on average (8% of the mean value), and by over 0.1 eV in 7 of 12, and the other direction's by 0.13 eV on average (6% of the mean value), and by over 0.1 eV in 3 of 11. One ordered boundary or interface at 0 K isn't a real one, which is more disordered and has many routes.", "lab_check": "This sort missed its lab check, of activation energies in metals. Differences between guests in one metal were off by 0.41 eV, or 148% of their measured size. Differences between metals' self-diffusion were off by 0.50 eV, or 54% of their measured size. Most guests' measurements are of the triple product, which includes segregation, and were compared with the route's top over the guest in the perfect crystal. The median of three of our higher-energy boundaries stood for a polycrystal. Each was taken in its easiest direction, though a real polycrystal needs the harder ones too.", "clean_boundary": {"method": "r²SCAN", "crystal": "bcc", "sigma": 5, "disorientation_deg": 36.87, "energy_J_m2": 2.16, "excess_volume_A": 0.24, "work_of_separation_J_m2": 4.6, "roomiest_hole_radius_A": 2.07, "roomiest_hole_radius_in_the_bulk_A": 1.76, "repeat_in_coincidence_cells": 4, "found_by": "A search of 8,089 trials on interatomic potentials, ranked by the learned PET-MAD, varied the grains' slide, the boundary's number of atoms and its repeat, at the crystal's composition. r²SCAN relaxed the lowest candidates, and this is the lowest of those that ended soundly, or the simplest that ties with it. Another form lies within 3% of its energy."}, "doubts": ["Some of these results are doubtful; see the notes after them."], "in_the_perfect_crystal": [{"defect": "Se on a site", "searched": {"PET-MAD": {"starts": 5, "forms": 1}, "r²SCAN": {"forms": 1}}, "forms": [{"form": "A", "Se": {"neighbours_A": {"Mo": [2.74, 2.74, 2.74, 2.74, 2.74, 2.74, 2.74, 2.75, 3.17, 3.18, 3.18, 3.18, 3.18, 3.18]}, "next_atom_beyond_those_A": 4.45, "Voronoi_volume_A3": 15.9, "from_the_nearest_Mo_site_A": 0.0, "Bader_charge_e": -0.89}, "over_the_lowest_form_eV": {"r²SCAN": 0.0}}], "lowest_form_over_the_lowest_state_of_Se_here_eV": {"r²SCAN": 0.0, "PBEsol": 0.0, "RPBE": 0.0}}, {"defect": "Se in place of Mo, with one Mo vacancy", "searched": {"PET-MAD": {"starts": 25, "forms": 5, "paths": 14}, "r²SCAN": {"forms": 2, "paths": 2, "further_tops_looked_at": 1}}, "forms": [{"form": "A", "Se": {"neighbours_A": {"Mo": [2.6, 2.61, 2.61, 2.86, 2.86, 2.86, 2.98, 2.98, 2.99]}, "next_atom_beyond_those_A": 3.33, "Voronoi_volume_A3": 18.6, "from_the_nearest_Mo_site_A": 0.59, "Bader_charge_e": -0.83}, "emptiest_Mo_site_before_it_was_emptied": {"neighbours_A": {"Mo": [2.73, 2.73, 2.73, 2.73, 2.73, 2.73, 2.73, 2.73, 3.15, 3.15, 3.15, 3.15, 3.15, 3.15]}, "next_atom_beyond_those_A": 4.46, "Voronoi_volume_A3": 15.6}, "nearest_atom_to_that_site_now_A": 2.14, "Se_to_that_A": 2.14, "over_the_lowest_form_eV": {"r²SCAN": 0.0}}, {"form": "B", "Se": {"neighbours_A": {"Mo": [2.67, 2.67, 2.67, 2.67, 2.82, 2.82, 2.83, 2.83, 3.16, 3.17, 3.17, 3.17, 3.35]}, "next_atom_beyond_those_A": 4.32, "Voronoi_volume_A3": 16.4, "from_the_nearest_Mo_site_A": 0.16, "Bader_charge_e": -0.93}, "emptiest_Mo_site_before_it_was_emptied": {"neighbours_A": {"Mo": [2.73, 2.73, 2.73, 2.73, 2.73, 2.73, 2.73, 2.73, 3.15, 3.15, 3.15, 3.15, 3.15, 3.15]}, "next_atom_beyond_those_A": 4.46, "Voronoi_volume_A3": 15.6}, "nearest_atom_to_that_site_now_A": 2.7, "Se_to_that_A": 2.99, "over_the_lowest_form_eV": {"r²SCAN": 0.43}}], "lowest_form_over_the_lowest_state_of_Se_here_eV": {"r²SCAN": 2.27, "PBEsol": 2.34, "RPBE": 2.07}, "main_hops": [{"hop": 1, "between_forms": ["B", "B"], "atoms_that_move_A": [["Se", 2.83]], "Se_at_the_top": {"neighbours_A": {"Mo": [2.36, 2.36, 2.37, 2.37]}, "next_atom_beyond_those_A": 3.54, "Voronoi_volume_A3": 19.5, "Bader_charge_e": -0.71}, "top_over_its_two_ends_eV": {"r²SCAN": [1.26, 1.26]}, "top_over_the_lowest_form_eV": {"r²SCAN": 1.69}}, {"hop": 2, "between_forms": ["A", "B"], "atoms_that_move_A": [["Mo", 2.75]], "Mo_at_the_top": {"neighbours_A": {"Se": [2.63], "Mo": [2.66, 2.67, 2.67, 2.69, 2.69]}, "next_atom_beyond_those_A": 3.32, "Voronoi_volume_A3": 19.3, "Bader_charge_e": 0.2}, "top_over_its_two_ends_eV": {"r²SCAN": [1.78, 1.35]}, "top_over_the_lowest_form_eV": {"r²SCAN": 1.78}}], "lowest_route_in_any_direction": {"hops_in_a_repeat": 5, "repeat_A": 3.15, "highest_hop": 2, "migration_barrier_eV": {"r²SCAN": 1.78, "PBEsol": 1.61, "RPBE": 1.6}}}, {"defect": "Se as an interstitial, or on a site beside an interstitial Mo atom", "searched": {"PET-MAD": {"starts": 65, "forms": 6, "paths": 187}, "r²SCAN": {"forms": 3, "paths": 2, "further_tops_looked_at": 6}}, "forms": [{"form": "A", "Se": {"neighbours_A": {"Mo": [2.24, 2.3, 2.3, 2.54, 2.55]}, "next_atom_beyond_those_A": 2.97, "Voronoi_volume_A3": 13.7, "from_the_nearest_Mo_site_A": 1.2, "Bader_charge_e": -0.92}, "host_atoms_well_off_their_sites": 1, "over_the_lowest_form_eV": {"r²SCAN": 0.0}}, {"form": "B", "Se": {"neighbours_A": {"Mo": [2.25, 2.27, 2.29, 2.31]}, "next_atom_beyond_those_A": 2.71, "Voronoi_volume_A3": 13.3, "from_the_nearest_Mo_site_A": 1.61, "Bader_charge_e": -0.91}, "over_the_lowest_form_eV": {"r²SCAN": 0.04}}, {"form": "C", "Se": {"neighbours_A": {"Mo": [2.24, 2.24, 2.39, 2.39, 2.39, 2.39]}, "next_atom_beyond_those_A": 3.56, "Voronoi_volume_A3": 12.7, "from_the_nearest_Mo_site_A": 1.58, "Bader_charge_e": -0.98}, "over_the_lowest_form_eV": {"r²SCAN": 0.09}}], "lowest_form_over_the_lowest_state_of_Se_here_eV": {"r²SCAN": 5.29, "PBEsol": 5.38, "RPBE": 4.95}, "main_hops": [{"hop": 1, "between_forms": ["A", "A"], "atoms_that_move_A": [["Se", 1.06]], "Se_at_the_top": {"neighbours_A": {"Mo": [2.24, 2.28, 2.29, 2.37]}, "next_atom_beyond_those_A": 2.65, "Voronoi_volume_A3": 13.5, "Bader_charge_e": -0.91}, "top_over_its_two_ends_eV": {"r²SCAN": [0.05, 0.05]}, "top_over_the_lowest_form_eV": {"r²SCAN": 0.05}}], "lowest_route_in_any_direction": {"hops_in_a_repeat": 6, "repeat_A": 3.15, "highest_hop": 1, "migration_barrier_eV": {"r²SCAN": 0.05, "PBEsol": 0.09, "RPBE": 0.07}}}], "at_the_boundary": [{"defect": "Se on a site", "searched": {"PET-MAD": {"starts": 43, "forms": 28}, "r²SCAN": {"forms": 4}}, "forms": [{"form": "A", "Se": {"height_A": 0.54, "neighbours_A": {"Mo": [2.5, 2.57, 2.58, 2.58, 2.6, 2.61, 2.69, 2.71, 2.8, 2.97]}, "next_atom_beyond_those_A": 3.93, "Voronoi_volume_A3": 14.0, "from_the_nearest_Mo_site_A": 0.5, "Bader_charge_e": -1.05}, "over_the_lowest_form_eV": {"r²SCAN": 0.0}}], "lowest_form_over_the_lowest_state_of_Se_here_eV": {"r²SCAN": 0.0, "PBEsol": 0.0, "RPBE": 0.0}}, {"defect": "Se in place of Mo, with one Mo vacancy", "searched": {"PET-MAD": {"starts": 329, "forms": 396, "paths": 593}, "r²SCAN": {"forms": 44, "paths": 34, "further_tops_looked_at": 45}}, "forms": [{"form": "A", "Se": {"height_A": 0.24, "neighbours_A": {"Mo": [2.61, 2.62, 2.62, 2.66, 2.74, 2.76, 3.03, 3.18]}, "next_atom_beyond_those_A": 3.45, "Voronoi_volume_A3": 18.6, "from_the_nearest_Mo_site_A": 1.17, "Bader_charge_e": -0.85}, "emptiest_Mo_site_before_it_was_emptied": {"height_A": 0.29, "neighbours_A": {"Mo": [2.51, 2.57, 2.59, 2.64, 2.72, 2.76, 2.78, 2.94, 3.03]}, "next_atom_beyond_those_A": 3.26, "Voronoi_volume_A3": 15.8}, "nearest_atom_to_that_site_now_A": 1.57, "Se_to_that_A": 1.57, "over_the_lowest_form_eV": {"r²SCAN": 0.0}}, {"form": "B", "Se": {"height_A": 0.24, "neighbours_A": {"Mo": [2.61, 2.61, 2.62, 2.66, 2.75, 2.76, 3.03, 3.18]}, "next_atom_beyond_those_A": 3.43, "Voronoi_volume_A3": 18.6, "from_the_nearest_Mo_site_A": 0.88, "Bader_charge_e": -0.85}, "emptiest_Mo_site_before_it_was_emptied": {"height_A": 0.29, "neighbours_A": {"Mo": [2.51, 2.57, 2.59, 2.64, 2.72, 2.76, 2.78, 2.94, 3.03]}, "next_atom_beyond_those_A": 3.26, "Voronoi_volume_A3": 15.8}, "nearest_atom_to_that_site_now_A": 1.78, "Se_to_that_A": 1.78, "over_the_lowest_form_eV": {"r²SCAN": 0.01}}, {"form": "C", "Se": {"height_A": 0.25, "neighbours_A": {"Mo": [2.61, 2.61, 2.62, 2.66, 2.74, 2.77, 3.03, 3.18]}, "next_atom_beyond_those_A": 3.4, "Voronoi_volume_A3": 18.5, "from_the_nearest_Mo_site_A": 0.25, "Bader_charge_e": -0.85}, "emptiest_Mo_site_before_it_was_emptied": {"height_A": 0.29, "neighbours_A": {"Mo": [2.51, 2.57, 2.59, 2.64, 2.72, 2.76, 2.78, 2.94, 3.03]}, "next_atom_beyond_those_A": 3.26, "Voronoi_volume_A3": 15.8}, "nearest_atom_to_that_site_now_A": 1.34, "Se_to_that_A": 4.86, "host_atoms_well_off_their_sites": 2, "over_the_lowest_form_eV": {"r²SCAN": 0.02}}, {"form": "D", "Se": {"height_A": 0.29, "neighbours_A": {"Mo": [2.55, 2.56, 2.57, 2.57, 2.64, 2.74, 2.75, 2.81, 3.06]}, "next_atom_beyond_those_A": 3.74, "Voronoi_volume_A3": 16.4, "from_the_nearest_Mo_site_A": 0.65, "Bader_charge_e": -0.96}, "emptiest_Mo_site_before_it_was_emptied": {"height_A": 1.01, "neighbours_A": {"Mo": [2.57, 2.58, 2.64, 2.65, 2.72, 2.75, 2.8, 3.01, 3.05, 3.17, 3.19]}, "next_atom_beyond_those_A": 3.34, "Voronoi_volume_A3": 16.0}, "nearest_atom_to_that_site_now_A": 2.18, "Se_to_that_A": 2.18, "host_atoms_well_off_their_sites": 1, "over_the_lowest_form_eV": {"r²SCAN": 0.7}}, {"form": "E", "Se": {"height_A": 0.34, "neighbours_A": {"Mo": [2.67, 2.68, 2.69, 2.7, 2.7, 2.73, 2.76]}, "next_atom_beyond_those_A": 3.47, "Voronoi_volume_A3": 19.4, "from_the_nearest_Mo_site_A": 1.44, "Bader_charge_e": -0.88}, "emptiest_Mo_site_before_it_was_emptied": {"height_A": 1.43, "neighbours_A": {"Mo": [2.7, 2.75, 2.79, 2.8, 2.81, 2.86, 2.89, 3.09, 3.17, 3.27, 3.3, 3.3, 3.32, 3.32, 3.39]}, "next_atom_beyond_those_A": 4.27, "Voronoi_volume_A3": 17.8}, "nearest_atom_to_that_site_now_A": 1.58, "Se_to_that_A": 1.58, "host_atoms_well_off_their_sites": 2, "over_the_lowest_form_eV": {"r²SCAN": 1.05}}, {"form": "F", "Se": {"height_A": 0.3, "neighbours_A": {"Mo": [2.52, 2.61, 2.62, 2.65, 2.68, 2.79, 2.86, 2.98]}, "next_atom_beyond_those_A": 3.25, "Voronoi_volume_A3": 17.1, "from_the_nearest_Mo_site_A": 0.79, "Bader_charge_e": -0.93}, "emptiest_Mo_site_before_it_was_emptied": {"height_A": 2.45, "neighbours_A": {"Mo": [2.59, 2.64, 2.64, 2.72, 2.73, 2.76, 2.78, 2.8, 3.06, 3.08, 3.13, 3.13, 3.16]}, "next_atom_beyond_those_A": 4.29, "Voronoi_volume_A3": 15.4}, "nearest_atom_to_that_site_now_A": 1.53, "Se_to_that_A": 2.66, "host_atoms_well_off_their_sites": 4, "over_the_lowest_form_eV": {"r²SCAN": 1.06}}, {"form": "G", "Se": {"height_A": 0.53, "neighbours_A": {"Mo": [2.52, 2.54, 2.57, 2.57, 2.63, 2.64, 2.79, 2.86, 3.05]}, "next_atom_beyond_those_A": 3.88, "Voronoi_volume_A3": 15.9, "from_the_nearest_Mo_site_A": 0.57, "Bader_charge_e": -0.99}, "emptiest_Mo_site_before_it_was_emptied": {"height_A": 1.05, "neighbours_A": {"Mo": [2.58, 2.65, 2.65, 2.66, 2.69, 2.72, 2.86, 2.94, 3.05, 3.11, 3.13, 3.18, 3.3]}, "next_atom_beyond_those_A": 4.13, "Voronoi_volume_A3": 15.7}, "nearest_atom_to_that_site_now_A": 2.43, "Se_to_that_A": 2.55, "over_the_lowest_form_eV": {"r²SCAN": 1.11}}, {"form": "H", "Se": {"height_A": 0.03, "neighbours_A": {"Mo": [2.46, 2.48, 2.51, 2.54, 2.55, 2.57]}, "next_atom_beyond_those_A": 3.11, "Voronoi_volume_A3": 16.0, "from_the_nearest_Mo_site_A": 0.84, "Bader_charge_e": -1.02}, "emptiest_Mo_site_before_it_was_emptied": {"height_A": 1.04, "neighbours_A": {"Mo": [2.57, 2.63, 2.65, 2.65, 2.69, 2.79, 2.83, 3.03, 3.06, 3.11, 3.13, 3.17, 3.32]}, "next_atom_beyond_those_A": 4.13, "Voronoi_volume_A3": 15.8}, "nearest_atom_to_that_site_now_A": 2.45, "Se_to_that_A": 3.59, "over_the_lowest_form_eV": {"r²SCAN": 1.56}}, {"form": "I", "Se": {"height_A": 1.09, "neighbours_A": {"Mo": [2.53, 2.54, 2.54, 2.59, 2.6, 2.73, 2.82, 2.89]}, "next_atom_beyond_those_A": 3.2, "Voronoi_volume_A3": 15.4, "from_the_nearest_Mo_site_A": 0.34, "Bader_charge_e": -1.04}, "emptiest_Mo_site_before_it_was_emptied": {"height_A": 1.01, "neighbours_A": {"Mo": [2.57, 2.58, 2.64, 2.65, 2.72, 2.75, 2.8, 3.01, 3.05, 3.17, 3.19]}, "next_atom_beyond_those_A": 3.34, "Voronoi_volume_A3": 16.0}, "nearest_atom_to_that_site_now_A": 2.43, "Se_to_that_A": 3.11, "over_the_lowest_form_eV": {"r²SCAN": 1.6}}, {"form": "J", "Se": {"height_A": 1.06, "neighbours_A": {"Mo": [2.54, 2.56, 2.68, 2.7, 2.73, 2.85, 2.87, 3.04, 3.14]}, "next_atom_beyond_those_A": 3.66, "Voronoi_volume_A3": 19.2, "from_the_nearest_Mo_site_A": 0.87, "Bader_charge_e": -0.89}, "emptiest_Mo_site_before_it_was_emptied": {"height_A": 1.43, "neighbours_A": {"Mo": [2.7, 2.75, 2.79, 2.8, 2.81, 2.86, 2.89, 3.09, 3.17, 3.27, 3.3, 3.3, 3.32, 3.32, 3.39]}, "next_atom_beyond_those_A": 4.27, "Voronoi_volume_A3": 17.8}, "nearest_atom_to_that_site_now_A": 1.93, "Se_to_that_A": 1.93, "host_atoms_well_off_their_sites": 1, "over_the_lowest_form_eV": {"r²SCAN": 1.95}}], "lowest_form_over_the_lowest_state_of_Se_here_eV": {"r²SCAN": 0.48, "PBEsol": 0.55, "RPBE": 0.39}, "main_hops": [{"hop": 1, "between_forms": ["B", "H"], "atoms_that_move_A": [["Mo", 2.92], ["Se", 1.42]], "Se_at_the_top": {"height_A": 0.02, "neighbours_A": {"Mo": [2.49, 2.5, 2.51, 2.55, 2.61, 2.69]}, "next_atom_beyond_those_A": 3.09, "Voronoi_volume_A3": 16.4, "Bader_charge_e": -0.97}, "top_over_its_two_ends_eV": {"r²SCAN": [1.77, 0.22]}, "top_over_the_lowest_form_eV": {"r²SCAN": 1.78}}, {"hop": 2, "between_forms": ["D", "G"], "atoms_that_move_A": [["Mo", 2.35]], "Mo_at_the_top": {"height_A": 0.14, "neighbours_A": {"Se": [2.52], "Mo": [2.54, 2.62, 2.62, 2.76]}, "next_atom_beyond_those_A": 3.07, "Voronoi_volume_A3": 18.4, "Bader_charge_e": 0.13}, "top_over_its_two_ends_eV": {"r²SCAN": [1.14, 0.73]}, "top_over_the_lowest_form_eV": {"r²SCAN": 1.84}}, {"hop": 3, "between_forms": ["E", "F"], "atoms_that_move_A": [["Mo", 2.67], ["Se", 1.45], ["Mo", 1.24]], "Se_at_the_top": {"height_A": 0.05, "neighbours_A": {"Mo": [2.44, 2.51, 2.54, 2.58, 2.67, 2.72, 2.84]}, "next_atom_beyond_those_A": 3.4, "Voronoi_volume_A3": 16.8, "Bader_charge_e": -0.99}, "top_over_its_two_ends_eV": {"r²SCAN": [1.34, 1.33]}, "top_over_the_lowest_form_eV": {"r²SCAN": 2.39}}, {"hop": 4, "between_forms": ["I", "J"], "atoms_that_move_A": [["Mo", 2.91]], "Mo_at_the_top": {"height_A": 1.1, "neighbours_A": {"Mo": [2.46, 2.63, 2.66, 2.78, 2.83, 2.9, 3.02, 3.04], "Se": [2.58]}, "next_atom_beyond_those_A": 3.36, "Voronoi_volume_A3": 17.8, "Bader_charge_e": 0.09}, "top_over_its_two_ends_eV": {"r²SCAN": [1.07, 0.72]}, "top_over_the_lowest_form_eV": {"r²SCAN": 2.67}}], "lowest_route_along_[001]": {"highest_hop": 2, "migration_barrier_eV": {"r²SCAN": 1.84, "PBEsol": 1.81, "RPBE": 1.75}}, "lowest_route_along_[1-20]": {"highest_hop": 4, "migration_barrier_eV": {"r²SCAN": 2.67, "PBEsol": 2.69, "RPBE": 2.52}}}, {"defect": "Se as an interstitial, or on a site beside an interstitial Mo atom", "searched": {"PET-MAD": {"starts": 338, "forms": 147, "paths": 957}, "r²SCAN": {"forms": 30, "paths": 13, "further_tops_looked_at": 41}}, "forms": [{"form": "A", "Se": {"height_A": 0.47, "neighbours_A": {"Mo": [2.4, 2.4, 2.42, 2.5, 2.54, 2.7]}, "next_atom_beyond_those_A": 3.17, "Voronoi_volume_A3": 15.3, "from_the_nearest_Mo_site_A": 1.87, "Bader_charge_e": -0.94}, "over_the_lowest_form_eV": {"r²SCAN": 0.0}}, {"form": "B", "Se": {"height_A": 0.48, "neighbours_A": {"Mo": [2.39, 2.41, 2.42, 2.51, 2.54, 2.69, 2.96]}, "next_atom_beyond_those_A": 3.44, "Voronoi_volume_A3": 15.3, "from_the_nearest_Mo_site_A": 1.88, "Bader_charge_e": -0.95}, "over_the_lowest_form_eV": {"r²SCAN": 0.02}}, {"form": "C", "Se": {"height_A": 0.48, "neighbours_A": {"Mo": [2.39, 2.41, 2.42, 2.51, 2.54, 2.7]}, "next_atom_beyond_those_A": 3.04, "Voronoi_volume_A3": 15.3, "from_the_nearest_Mo_site_A": 1.92, "Bader_charge_e": -0.94}, "host_atoms_well_off_their_sites": 1, "over_the_lowest_form_eV": {"r²SCAN": 0.06}}, {"form": "D", "Se": {"height_A": 0.56, "neighbours_A": {"Mo": [2.37, 2.4, 2.42, 2.55, 2.58, 2.61, 2.62]}, "next_atom_beyond_those_A": 3.4, "Voronoi_volume_A3": 14.5, "from_the_nearest_Mo_site_A": 1.82, "Bader_charge_e": -0.99}, "over_the_lowest_form_eV": {"r²SCAN": 0.15}}, {"form": "E", "Se": {"height_A": 0.02, "neighbours_A": {"Mo": [2.32, 2.33, 2.47, 2.49]}, "next_atom_beyond_those_A": 2.75, "Voronoi_volume_A3": 14.3, "from_the_nearest_Mo_site_A": 1.72, "Bader_charge_e": -1.0}, "host_atoms_well_off_their_sites": 5, "over_the_lowest_form_eV": {"r²SCAN": 0.42}}, {"form": "F", "Se": {"height_A": 0.01, "neighbours_A": {"Mo": [2.45, 2.45, 2.48, 2.49, 2.61, 2.62, 2.98, 2.98]}, "next_atom_beyond_those_A": 3.66, "Voronoi_volume_A3": 15.4, "from_the_nearest_Mo_site_A": 1.32, "Bader_charge_e": -1.01}, "Mo_atom_farthest_off_a_site": {"height_A": 0.01, "neighbours_A": {"Mo": [2.33, 2.33, 2.61, 2.62, 2.72, 2.73, 2.93, 2.93, 2.95, 2.96]}, "next_atom_beyond_those_A": 3.83, "Voronoi_volume_A3": 14.5, "from_the_nearest_Mo_site_A": 1.67}, "Se_to_that_A": 6.35, "host_atoms_well_off_their_sites": 3, "over_the_lowest_form_eV": {"r²SCAN": 0.74}}, {"form": "G", "Se": {"height_A": 1.04, "neighbours_A": {"Mo": [2.47, 2.47, 2.48, 2.49, 2.55, 2.69, 2.79, 2.86]}, "next_atom_beyond_those_A": 3.48, "Voronoi_volume_A3": 14.8, "from_the_nearest_Mo_site_A": 1.09, "Bader_charge_e": -1.03}, "Mo_atom_farthest_off_a_site": {"height_A": 0.05, "neighbours_A": {"Mo": [2.39, 2.59, 2.59, 2.69, 2.7, 2.72, 2.85, 2.87, 3.0, 3.08, 3.14]}, "next_atom_beyond_those_A": 3.73, "Voronoi_volume_A3": 15.4, "from_the_nearest_Mo_site_A": 1.43}, "Se_to_that_A": 4.2, "host_atoms_well_off_their_sites": 5, "over_the_lowest_form_eV": {"r²SCAN": 1.39}}], "lowest_form_over_the_lowest_state_of_Se_here_eV": {"r²SCAN": 1.36, "PBEsol": 1.41, "RPBE": 1.23}, "main_hops": [{"hop": 1, "between_forms": ["C", "one that isn't listed"], "atoms_that_move_A": [["Se", 0.94], ["Mo", 0.82], ["Mo", 0.81], ["Mo", 0.81]], "Se_at_the_top": {"height_A": 0.01, "neighbours_A": {"Mo": [2.33, 2.33, 2.48, 2.48]}, "next_atom_beyond_those_A": 2.76, "Voronoi_volume_A3": 14.2, "Bader_charge_e": -1.01}, "top": "Its higher end, as no barrier was found between the two.", "top_over_the_lowest_form_eV": {"r²SCAN": 0.38}}, {"hop": 2, "between_forms": ["one that isn't listed", "one that isn't listed"], "atoms_that_move_A": [["Mo", 1.26], ["Mo", 1.18], ["Mo", 1.18], ["Se", 1.09], ["Mo", 1.05], ["Mo", 1.04]], "Se_at_the_top": {"height_A": 0.01, "neighbours_A": {"Mo": [2.33, 2.33, 2.48, 2.48]}, "next_atom_beyond_those_A": 2.76, "Voronoi_volume_A3": 14.2, "Bader_charge_e": -1.01}, "top": "Its higher end, as no barrier was found between the two.", "top_over_the_lowest_form_eV": {"r²SCAN": 0.38}}, {"hop": 3, "between_forms": ["E", "one that isn't listed"], "atoms_that_move_A": [["Se", 0.94]], "Se_at_the_top": {"height_A": 0.02, "neighbours_A": {"Mo": [2.32, 2.33, 2.47, 2.49]}, "next_atom_beyond_those_A": 2.75, "Voronoi_volume_A3": 14.3, "Bader_charge_e": -1.0}, "top": "Its higher end, as no barrier was found between the two.", "top_over_the_lowest_form_eV": {"r²SCAN": 0.42}}, {"hop": 4, "between_forms": ["D", "E"], "atoms_that_move_A": [["Mo", 1.19], ["Mo", 1.14], ["Mo", 1.13], ["Se", 1.12], ["Mo", 1.0], ["Mo", 1.0]], "Se_at_the_top": {"height_A": 0.02, "neighbours_A": {"Mo": [2.32, 2.33, 2.47, 2.49]}, "next_atom_beyond_those_A": 2.75, "Voronoi_volume_A3": 14.3, "Bader_charge_e": -1.0}, "top": "Its higher end, as no barrier was found between the two.", "top_over_its_two_ends_eV": {"r²SCAN": [0.27, 0.0]}, "top_over_the_lowest_form_eV": {"r²SCAN": 0.42}}, {"hop": 5, "between_forms": ["F", "G"], "atoms_that_move_A": [["Mo", 2.63], ["Mo", 2.33], ["Se", 2.03], ["Mo", 1.18], ["Mo", 1.14], ["Mo", 1.13]], "Se_at_the_top": {"height_A": 1.25, "neighbours_A": {"Mo": [2.39, 2.48, 2.49, 2.52, 2.72, 2.91, 2.92]}, "next_atom_beyond_those_A": 3.34, "Voronoi_volume_A3": 16.5, "Bader_charge_e": -0.91}, "top_over_its_two_ends_eV": {"r²SCAN": [1.36, 0.71]}, "top_over_the_lowest_form_eV": {"r²SCAN": 2.1}}], "lowest_route_along_[001]": {"highest_hop": 4, "migration_barrier_eV": {"r²SCAN": 0.42, "PBEsol": 0.52, "RPBE": 0.5}}, "lowest_route_along_[1-20]": {"hops_in_a_repeat": 11, "repeat_A": {"[001]": 0.0, "[1-20]": 7.04}, "highest_hop": 5, "migration_barrier_eV": {"r²SCAN": 2.1, "PBEsol": 2.07, "RPBE": 1.93}}}], "result": {"in the perfect crystal": {"carried_in_r²SCAN_by": "Se in place of Mo, with one Mo vacancy", "activation_energy_eV": {"r²SCAN": 4.05, "PBEsol": 3.95, "RPBE": 3.67}}, "along [001]": {"carried_in_r²SCAN_by": "Se as an interstitial, or on a site beside an interstitial Mo atom", "activation_energy_eV": {"r²SCAN": 1.78, "PBEsol": 1.94, "RPBE": 1.74}}, "along [1-20]": {"carried_in_r²SCAN_by": "Se in place of Mo, with one Mo vacancy", "activation_energy_eV": {"r²SCAN": 3.15, "PBEsol": 3.24, "RPBE": 2.91}}, "segregation_energy_eV_negative_if_bound": {"r²SCAN": -1.87, "PBEsol": -1.65, "RPBE": -1.65}, "easiest_top_over_the_lowest_state_in_the_perfect_crystal_eV": {"r²SCAN": -0.09, "PBEsol": 0.29, "RPBE": 0.08}, "easiest_direction_less_the_perfect_crystal_eV": {"r²SCAN": -2.27, "PBEsol": -2.01, "RPBE": -1.93}, "agreement": "The methods agree on the sign. In r²SCAN, PBEsol and RPBE the activation energy is lower along the boundary. They span 0.34 eV, or 15% of the largest.", "with_the_segregation_energy_counted": {"about": "That difference plus the segregation energy is the change in the activation energy of the flux of Se, while it's dilute and in equilibrium with the perfect crystal. A strongly bound one soon fills its sites, and then gains less.", "easiest_direction_less_the_perfect_crystal_eV": {"r²SCAN": -4.15, "PBEsol": -3.66, "RPBE": -3.58}, "agreement": "The methods agree on the sign. In r²SCAN, PBEsol and RPBE that flux has a lower activation energy along the boundary. They span 0.57 eV, or 14% of the largest."}, "log10_rates": {"about": "The common logarithm of (kT/h) exp(−E/kT), per second, with that activation energy as E. The prefactor is assumed, and entropies and correlation are left out, so it may be off by a few powers of ten.", "at_100_C": {"easiest direction": {"r²SCAN": -11.2, "PBEsol": -13.3, "RPBE": -10.6, "spread": 2.7}, "perfect crystal": {"r²SCAN": -41.8, "PBEsol": -40.5, "RPBE": -36.7, "spread": 5.1}}, "at_400_C": {"easiest direction": {"r²SCAN": -0.2, "PBEsol": -1.4, "RPBE": 0.1, "spread": 1.5}, "perfect crystal": {"r²SCAN": -17.2, "PBEsol": -16.4, "RPBE": -14.3, "spread": 2.9}}}}, "structures": {"of": "Se as an interstitial, or on a site beside an interstitial Mo atom, at the boundary, relaxed in r²SCAN", "cell_A": [[12.6031, 0.0, 0.0], [0.0, 7.0453, 0.0], [0.0, 0.0, 26.1918]], "boundary_at_z_A": 13.1, "symbols": "Mo Mo Mo Mo Mo Mo Mo Mo Mo Mo Mo Mo Mo Mo Mo Mo Mo Mo Mo Mo Mo Mo Mo Mo Mo Mo Mo Mo Mo Mo Mo Mo Mo Mo Mo Mo Mo Mo Mo Mo Mo Mo Mo Mo Mo Mo Mo Mo Mo Mo Mo Mo Mo Mo Mo Mo Mo Mo Mo Mo Mo Mo Mo Mo Mo Mo Mo Mo Mo Mo Mo Mo Mo Mo Mo Mo Mo Mo Mo Mo Mo Mo Mo Mo Mo Mo Mo Mo Mo Mo Mo Mo Mo Mo Mo Mo Mo Mo Mo Mo Mo Mo Mo Mo Mo Mo Mo Mo Mo Mo Mo Mo Mo Mo Mo Mo Mo Mo Mo Mo Mo Mo Mo Mo Mo Mo Mo Mo Mo Mo Mo Mo Mo Mo Mo Mo Mo Mo Mo Mo Mo Mo Mo Mo Mo Mo Se", "lowest_form_A": [[9.45, 1.68, 0.0], [4.4, 1.76, 0.13], [6.96, 1.77, 0.29], [11.81, 4.15, 1.01], [2.4, 4.18, 1.03], [8.64, 4.18, 1.04], [5.54, 4.22, 1.05], [0.78, 6.44, 1.41], [10.29, 6.4, 1.43], [3.93, 6.38, 1.48], [7.13, 6.35, 1.51], [11.78, 6.35, 24.68], [2.38, 6.38, 24.72], [8.61, 6.4, 24.76], [5.52, 6.44, 24.79], [0.76, 4.22, 25.15], [10.26, 4.18, 25.15], [3.9, 4.18, 25.16], [7.09, 4.15, 25.18], [11.94, 1.77, 25.9], [1.9, 1.76, 26.06], [11.82, 1.43, 2.26], [2.43, 1.41, 2.36], [8.66, 1.4, 2.44], [5.53, 1.39, 2.47], [0.82, 3.53, 3.01], [10.24, 3.53, 3.02], [3.98, 3.54, 3.06], [7.09, 3.53, 3.08], [11.84, 5.68, 3.64], [2.38, 5.67, 3.67], [8.68, 5.66, 3.7], [5.53, 5.66, 3.72], [0.8, 0.71, 4.38], [10.27, 0.7, 4.4], [3.95, 0.71, 4.43], [7.1, 0.71, 4.44], [11.83, 2.84, 5.08], [2.38, 2.85, 5.11], [8.68, 2.85, 5.14], [5.53, 2.85, 5.17], [0.8, 4.96, 5.78], [10.26, 4.96, 5.78], [3.95, 4.96, 5.82], [7.1, 4.96, 5.83], [11.83, 7.07, 6.47], [2.38, 0.02, 6.49], [8.68, 7.06, 6.51], [5.52, 0.01, 6.56], [0.79, 2.13, 7.18], [10.26, 2.13, 7.19], [3.95, 2.13, 7.23], [7.1, 2.13, 7.24], [11.83, 4.24, 7.84], [2.37, 4.25, 7.88], [8.68, 4.25, 7.9], [5.53, 4.24, 7.95], [0.79, 6.38, 8.58], [10.26, 6.38, 8.59], [3.95, 6.36, 8.64], [7.1, 6.36, 8.65], [11.82, 1.44, 9.31], [2.32, 1.44, 9.27], [8.72, 1.44, 9.29], [5.52, 1.4, 9.36], [0.77, 3.55, 9.98], [10.28, 3.55, 9.99], [3.92, 3.54, 10.03], [7.11, 3.54, 10.04], [11.83, 5.68, 10.56], [2.29, 5.65, 10.62], [8.77, 5.64, 10.65], [5.52, 5.57, 10.75], [0.7, 0.72, 11.61], [10.33, 0.7, 11.64], [3.53, 0.73, 11.4], [7.52, 0.73, 11.42], [11.82, 2.91, 12.06], [2.3, 2.95, 12.05], [8.74, 2.96, 12.06], [5.51, 2.81, 12.02], [0.56, 5.36, 12.85], [10.6, 5.36, 12.92], [3.01, 5.35, 13.13], [8.14, 5.34, 13.18], [5.56, 4.89, 13.62], [0.8, 2.92, 14.13], [10.22, 2.91, 14.14], [3.93, 2.81, 14.18], [7.11, 2.8, 14.18], [11.82, 0.63, 14.52], [2.31, 0.65, 14.59], [8.72, 0.66, 14.61], [5.51, 0.7, 14.98], [0.81, 5.64, 15.43], [10.19, 5.64, 15.47], [3.93, 5.63, 15.61], [7.1, 5.64, 15.62], [11.81, 3.52, 16.15], [2.38, 3.51, 16.18], [8.64, 3.5, 16.19], [5.51, 3.49, 16.28], [0.77, 1.38, 16.79], [10.24, 1.38, 16.81], [3.91, 1.38, 16.92], [7.1, 1.38, 16.93], [11.81, 6.35, 17.52], [2.34, 6.34, 17.57], [8.67, 6.34, 17.58], [5.5, 6.32, 17.67], [0.77, 4.22, 18.24], [10.24, 4.22, 18.26], [3.93, 4.21, 18.32], [7.08, 4.2, 18.34], [11.8, 2.11, 18.93], [2.34, 2.11, 18.97], [8.66, 2.1, 18.98], [5.5, 2.09, 19.03], [0.77, -0.0, 19.63], [10.23, 7.04, 19.65], [3.92, -0.01, 19.71], [7.08, 7.04, 19.73], [11.8, 4.94, 20.34], [2.35, 4.94, 20.38], [8.66, 4.93, 20.4], [5.5, 4.92, 20.44], [0.77, 2.83, 21.02], [10.23, 2.83, 21.04], [3.92, 2.83, 21.09], [7.08, 2.82, 21.12], [11.8, 0.69, 21.74], [2.35, 0.69, 21.77], [8.64, 0.69, 21.79], [5.5, 0.68, 21.82], [0.77, 5.65, 22.46], [10.22, 5.65, 22.48], [3.92, 5.66, 22.52], [7.08, 5.66, 22.55], [11.81, 3.53, 23.11], [2.33, 3.53, 23.14], [8.67, 3.52, 23.17], [5.49, 3.52, 23.19], [0.77, 1.38, 23.72], [10.24, 1.39, 23.75], [3.87, 1.4, 23.84], [7.08, 1.42, 23.93], [5.52, 7.22, 12.62]], "top_of_the_easiest_route_A": [[9.45, 1.68, 0.0], [4.4, 1.76, 0.13], [6.96, 1.77, 0.29], [11.81, 4.15, 1.01], [2.4, 4.18, 1.03], [8.64, 4.18, 1.04], [5.54, 4.22, 1.05], [0.78, 6.44, 1.41], [10.29, 6.4, 1.43], [3.93, 6.38, 1.48], [7.13, 6.35, 1.51], [11.78, 6.35, 24.68], [2.38, 6.38, 24.72], [8.61, 6.4, 24.76], [5.52, 6.44, 24.79], [0.76, 4.22, 25.15], [10.26, 4.18, 25.15], [3.9, 4.18, 25.16], [7.09, 4.15, 25.18], [11.94, 1.77, 25.9], [1.9, 1.76, 26.06], [11.8, 1.42, 2.27], [2.4, 1.41, 2.36], [8.64, 1.39, 2.43], [5.5, 1.39, 2.47], [0.79, 3.53, 3.02], [10.22, 3.53, 3.02], [3.94, 3.54, 3.06], [7.06, 3.53, 3.06], [11.8, 5.67, 3.65], [2.33, 5.67, 3.69], [8.65, 5.66, 3.68], [5.48, 5.66, 3.72], [0.76, 0.7, 4.39], [10.23, 0.69, 4.39], [3.89, 0.7, 4.43], [7.05, 0.7, 4.42], [11.79, 2.84, 5.09], [2.31, 2.84, 5.14], [8.62, 2.84, 5.12], [5.45, 2.84, 5.15], [0.74, 4.94, 5.81], [10.2, 4.94, 5.77], [3.87, 4.95, 5.82], [7.03, 4.95, 5.8], [11.77, 7.05, 6.49], [2.29, 0.01, 6.54], [8.61, 7.05, 6.48], [5.43, 0.01, 6.53], [0.73, 2.12, 7.23], [10.19, 2.12, 7.18], [3.86, 2.12, 7.25], [7.0, 2.12, 7.2], [11.75, 4.23, 7.9], [2.28, 4.22, 7.95], [8.59, 4.24, 7.85], [5.42, 4.23, 7.9], [0.7, 6.34, 8.65], [10.16, 6.34, 8.54], [3.83, 6.36, 8.65], [6.98, 6.36, 8.58], [11.73, 1.39, 9.29], [2.26, 1.38, 9.41], [8.52, 1.43, 9.2], [5.4, 1.41, 9.36], [0.68, 3.52, 10.05], [10.13, 3.54, 9.95], [3.85, 3.53, 10.04], [6.99, 3.54, 9.97], [11.67, 5.6, 10.68], [2.26, 5.62, 10.81], [8.53, 5.66, 10.54], [5.42, 5.66, 10.62], [0.7, 0.6, 11.62], [3.82, 0.66, 11.64], [6.94, 0.69, 11.55], [11.72, 2.82, 12.01], [2.33, 2.91, 12.08], [8.56, 2.81, 11.98], [5.49, 2.92, 12.06], [-0.17, 5.01, 13.31], [9.68, 4.98, 12.82], [2.32, 5.32, 13.4], [7.18, 5.31, 12.8], [4.75, 5.49, 13.11], [0.9, 2.82, 14.22], [10.34, 2.82, 14.18], [3.97, 2.92, 14.14], [7.13, 2.91, 14.11], [12.1, 0.77, 15.01], [2.53, 0.7, 14.65], [8.76, 0.6, 14.57], [5.64, 0.68, 14.57], [0.94, 5.67, 15.64], [10.39, 5.6, 15.49], [4.04, 5.66, 15.59], [7.18, 5.62, 15.39], [11.93, 3.55, 16.23], [2.46, 3.54, 16.23], [8.77, 3.52, 16.14], [5.6, 3.52, 16.16], [0.94, 1.44, 16.99], [10.33, 1.4, 16.88], [4.06, 1.41, 16.85], [7.19, 1.38, 16.79], [11.9, 6.35, 17.64], [2.48, 6.36, 17.62], [8.76, 6.34, 17.53], [5.62, 6.36, 17.56], [0.88, 4.24, 18.33], [10.31, 4.23, 18.27], [4.04, 4.22, 18.31], [7.17, 4.22, 18.25], [11.88, 2.13, 19.0], [2.46, 2.12, 19.0], [8.72, 2.12, 18.95], [5.59, 2.12, 18.96], [0.86, 0.01, 19.71], [10.28, 7.05, 19.67], [4.03, 0.01, 19.69], [7.15, 7.05, 19.66], [11.86, 4.94, 20.39], [2.44, 4.95, 20.4], [8.71, 4.95, 20.37], [5.58, 4.94, 20.39], [0.84, 2.84, 21.06], [10.27, 2.84, 21.05], [4.0, 2.84, 21.09], [7.14, 2.84, 21.07], [11.84, 0.7, 21.77], [2.42, 0.7, 21.79], [8.68, 0.7, 21.78], [5.56, 0.7, 21.8], [0.82, 5.66, 22.49], [10.26, 5.66, 22.49], [3.98, 5.67, 22.52], [7.12, 5.67, 22.53], [11.84, 3.52, 23.13], [2.36, 3.53, 23.15], [8.69, 3.53, 23.15], [5.53, 3.53, 23.17], [0.8, 1.39, 23.73], [10.26, 1.4, 23.75], [3.91, 1.41, 23.84], [7.12, 1.42, 23.91], [9.98, 0.76, 11.17], [11.01, -0.0, 13.11]]}, "notes_on_the_results": {"doubts": ["For Se as an interstitial, or on a site beside an interstitial Mo atom, at the boundary: at its highest point along [1-20] the two sides have sheared by 0.4 Å, which one defect couldn't do to a wide boundary, so that barrier may depend on the cell's width.", "For Se as an interstitial, or on a site beside an interstitial Mo atom, at the boundary: its highest hop along [001] moves 6 atoms at once, by 6.6 Å in all, in a cell only 7.0 Å wide, so its barrier may depend on that width.", "For Se as an interstitial, or on a site beside an interstitial Mo atom, at the boundary: its highest hop along [1-20] moves 6 atoms at once, by 10.4 Å in all, in a cell only 7.0 Å wide, so its barrier may depend on that width."]}, "run_times": ["search for forms and paths on the learned potential PET-MAD, 35 runs (127 to 147 atoms): 1 to 3,673 s each on 8 vCPUs (AMD EPYC 9755).", "search for forms and paths on the learned potential PET-MAD, 2 runs (145 to 147 atoms): 9,988 to 11,483 s each on 16 vCPUs (AMD EPYC 9755).", "force constants on the learned potential PET-MAD, from which DFT's optimiser starts, 31 runs (145 to 147 atoms): 46 to 360 s each on 8 vCPUs (AMD EPYC 9755).", "r²SCAN relaxations of forms, paths and saddles in the DFT code, 43 runs (145 to 147 atoms): 16 to 305 s each on one H100.", "r²SCAN single point, with a search for lower electronic states, in the DFT code, 35 runs (127 to 147 atoms): 33 to 61 s each on one H100.", "PBEsol stresses of the perfect crystal, for its lattice, in the DFT code (1 atoms): 5 s on 16 vCPUs (AMD EPYC).", "PBEsol single point, with a search for lower electronic states, in the DFT code, 17 runs (127 to 147 atoms): 23 to 36 s each on one H100.", "RPBE stresses of the perfect crystal, for its lattice, in the DFT code (1 atoms): 4 s on 16 vCPUs (AMD EPYC).", "RPBE single point, with a search for lower electronic states, in the DFT code, 17 runs (127 to 147 atoms): 14 to 38 s each on one H100.", "r²SCAN single point, with a search for lower electronic states, in the DFT code (146 atoms): 46 s on one H200.", "PBEsol single point, with a search for lower electronic states, in the DFT code (146 atoms): 21 s on one H200.", "RPBE single point, with a search for lower electronic states, in the DFT code (146 atoms): 22 s on one H200.", "r²SCAN relaxations of forms, paths and saddles in the DFT code, 13 runs (127 to 129 atoms): 393 to 6,369 s each on 8 vCPUs (AMD EPYC 9755).", "r²SCAN single point, with a search for lower electronic states, in the DFT code (128 atoms): 265 s on 16 vCPUs (AMD EPYC).", "PBEsol single point, with a search for lower electronic states, in the DFT code (128 atoms): 143 s on 16 vCPUs (AMD EPYC).", "RPBE single point, with a search for lower electronic states, in the DFT code (128 atoms): 108 s on 16 vCPUs (AMD EPYC)."]}